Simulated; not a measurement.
{"formula": "Ca2Cu3ZnAs4", "space_group": "P-4m2", "property": "relaxed structure and formation energy", "method": {"name": "r²SCAN", "program": "dft", "known_error": "On compounds other than oxides and halides in our tests, it missed measured formation enthalpies by 0.06 eV per atom and volumes by 1.6% on average. Its competing phases and elements may have used any of our builds. Put on one zero, their energies agreed within 0.13 meV per atom in nine of ten, but about one magnetic run in fifty ended in another state."}, "notes": ["A learned potential took the relaxation's first steps, and DFT finished it. No distortion of lower symmetry was looked for, except any that an order of spins or orbitals brings, so the crystal may be unstable against one.", "The hull is built from a list of measured and predicted phases of these elements, in the same method. Most of those were relaxed by a learned potential and then loosely by DFT, which in a few left the potential's cell as it was.", "In our tests the cohesive energies of 22 transition metals missed by 0.4 eV per atom on average, and a compound carries its elements' errors in proportion.", "The states at the Fermi level are averaged over about 0.1 eV.", "A label such as Cu1 counts that element's sites, in the structure's order.", "Our list of phases has no other structure of this formula, so none was compared."], "values": {"formation_energy_eV_per_atom": -0.586, "energy_above_hull_meV_per_atom": 55, "cohesive_energy_eV_per_atom": 3.47, "band_gap_eV": 0.0, "states_at_fermi_level_per_eV_per_atom": 0.12, "unenhanced_sommerfeld_coefficient_mJ_per_K2_per_mol_of_atoms": 0.29, "density_g_per_cm3": 5.82, "volume_Å3_per_atom": 18.14, "magnetic_order": "none", "dimensions_of_bonding": 3, "is_polar": false, "nearest_neighbours_Å": {"Cu–As": 2.37, "Zn–As": 2.55, "Ca–Cu": 3.2}, "neighbours": {"Ca": "6 Cu (4 at 3.20 and 2 at 3.38 Å), 8 As (4 at 3.22 and 4 at 3.23 Å) and 2 Zn at 3.38 Å", "Cu1": "4 As at 2.55 Å, 4 Zn at 2.98 Å and 4 Ca at 3.38 Å [CuAs₄ tetrahedron]", "Cu2": "5 As (1 at 2.37 and 4 at 2.47 Å) and 4 Ca at 3.20 Å [distorted CuAs₅ square pyramid]", "Zn": "4 As at 2.55 Å, 4 Cu at 2.98 Å and 4 Ca at 3.38 Å [ZnAs₄ tetrahedron]", "As1 and As2": "4 Cu at 2.47 Å and 4 Ca at 3.23 Å", "As3": "3 Cu (1 at 2.37 and 2 at 2.55 Å), 2 Zn at 2.55 Å and 4 Ca at 3.22 Å"}, "shortest_distances_of_other_pairs_Å": {"Cu–Cu": 3.95}, "lowest_mixture_of_other_formulas": [{"formula": "Ca2Cu3As4", "space_group": "C222", "share_of_atoms": 0.54, "formation_energy_eV_per_atom": -0.649, "structure_is_from": "our own calculations"}, {"formula": "CaZn2As2", "space_group": "P-3m1", "share_of_atoms": 0.25, "formation_energy_eV_per_atom": -0.806, "structure_is_from": "the Materials Project"}, {"formula": "CaCu4As2", "space_group": "P4_2/mnm", "share_of_atoms": 0.21, "formation_energy_eV_per_atom": -0.422, "structure_is_by_analogy": true}], "energy_above_that_mixture_meV_per_atom": 55}, "structure": {"cell": {"a": 4.22, "c": 10.185}, "sites": [["Ca", "2g", 0, 0.5, 0.2593], ["Cu", "1a", 0, 0, 0], ["Cu", "2g", 0, 0.5, 0.6268], ["Zn", "1b", 0.5, 0.5, 0], ["As", "1c", 0.5, 0.5, 0.5], ["As", "1d", 0, 0, 0.5], ["As", "2g", 0, 0.5, 0.8595]], "relaxed_in": "r²SCAN", "before_relaxation": {"source": "a calculated one from the Alexandria database", "space_group": "P-4m2", "cell": {"a": 4.251, "c": 10.33}, "sites": [["Ca", "2g", 0, 0.5, 0.2581], ["Cu", "1a", 0, 0, 0], ["Cu", "2g", 0, 0.5, 0.628], ["Zn", "1b", 0.5, 0.5, 0], ["As", "1c", 0.5, 0.5, 0.5], ["As", "1d", 0, 0, 0.5], ["As", "2g", 0, 0.5, 0.859]]}}, "notes_on_the_results": {"notes": ["Through its 8 As, Ca shares faces with 4 Ca and 5 Cu, edges with 4 Ca, 2 Cu and 2 Zn, and corners with 4 Ca, 8 Cu and 4 Zn. Through its 4 As, Cu1 shares edges with 4 Ca and 4 Zn, and corners with 8 Ca and 8 Cu (Cu–As–Cu 112 to 124°). Through its 5 As, Cu2 shares faces with 5 Ca, edges with 4 Cu, and corners with 4 Ca, 6 Cu (Cu–As–Cu 117 to 124°) and 2 Zn. Through its 4 As, Zn shares edges with 4 Ca and 4 Cu, and corners with 8 Ca, 4 Cu and 4 Zn (Zn–As–Zn 112°).", "The formation energy is relative to fcc Ca, fcc Cu, hcp Zn and black As (not its usual form).", "No lower state came from starting with parallel spins."]}, "run_times": {"relaxation_and_ground_state": ["The learned potential PET-MAD, first guess at the structure, which DFT may not use (10 atoms): 16 s on 4 vCPUs (AMD EPYC).", "r²SCAN single point, 5 runs (10 atoms): from 12 s (196 k-points, light settings) to 25 s (486 k-points) on 4 vCPUs (AMD EPYC), summing to 92 s.", "r²SCAN relaxation (10 atoms, 200 k-points, 5 steps): 24 s on 4 vCPUs (AMD EPYC).", "r²SCAN single point with band energies (10 atoms, 256 k-points, bands at 126 k-points): 14 s on 16 vCPUs (AMD EPYC).", "Together these used 13 vCPU-minutes."]}}